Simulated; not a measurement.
{"material": "amorphous Si₂₉Ge₂₃S₂₄Se₂₄", "nominal_atomic_percent": {"Ge": 23.0, "S": 24.0, "Se": 24.0, "Si": 29.0}, "how_its_cells_were_made": "A learned potential (a NEP) cooled 6 melts of about 100 atoms (starting temperature 1200 K) at 0.7 K/ps, under 0.3 GPa, and another, PET-MAD, annealed them. VASP, in r²SCAN+rVV10 without spin, then relaxed each glass's atoms and volume at 0 K. The melts were cooled under a load, which was chosen to bring six trial glasses near their measured densities. So fast a quench leaves more disorder than a real glass has, and the composition may really crystallise or unmix.", "cell": "Number 5 of 6. One cell's values scatter about the glass's.", "atoms_in_the_cell": {"Ge": 23, "S": 24, "Se": 24, "Si": 29}, "structure": {"method": "A learned potential's quench, last relaxed in r²SCAN+rVV10 by our DFT code.", "cubic_cell_side_angstrom": 13.786, "positions_angstrom": {"Ge": [[10.88, 11.17, 1.96], [9.39, 8.97, 1.86], [4.94, 7.12, 1.02], [7.28, 11.98, 1.52], [9.8, 2.12, 13.21], [9.73, 5.99, 12.75], [4.69, 13.44, 4.56], [5.64, 11.55, 3.3], [9.02, 7.42, 8.08], [7.62, 5.21, 11.77], [1.87, 11.74, 2.59], [3.52, 1.81, 10.58], [2.91, 11.39, 12.0], [3.56, 12.73, 6.81], [12.38, 3.72, 10.78], [3.77, 13.05, 10.47], [8.07, 5.02, 9.3], [6.61, 0.05, 13.75], [6.0, 12.55, 7.59], [2.07, 12.23, 8.88], [4.2, 0.38, 0.65], [6.97, 5.69, 1.59], [6.97, 0.36, 11.27]], "S": [[5.79, 2.18, 10.8], [11.86, 9.95, 9.28], [7.55, 2.01, 6.42], [4.47, 10.05, 12.94], [3.86, 10.26, 2.47], [9.48, 11.34, 6.63], [2.82, 6.96, 3.45], [13.14, 7.36, 4.34], [12.12, 11.27, 12.67], [4.16, 8.58, 9.58], [1.59, 9.9, 5.17], [12.53, 2.7, 2.28], [0.68, 4.19, 12.0], [0.77, 2.09, 8.27], [8.53, 8.83, 4.22], [1.18, 4.41, 4.37], [3.52, 5.21, 0.9], [5.29, 4.0, 4.63], [11.76, 5.76, 9.74], [2.33, 7.45, 12.4], [3.99, 4.76, 11.15], [1.47, 6.5, 9.39], [10.55, 5.53, 2.61], [12.51, 13.46, 7.58]], "Se": [[11.87, 3.11, 5.95], [8.94, 10.13, 11.32], [8.06, 2.24, 2.93], [0.08, 0.32, 11.25], [5.02, 8.5, 5.43], [7.42, 9.73, 0.77], [7.01, 9.11, 8.22], [8.42, 5.12, 5.26], [9.38, 2.91, 9.39], [11.06, 7.93, 6.57], [5.85, 4.75, 8.18], [11.22, 0.32, 0.14], [3.69, 1.08, 2.89], [3.86, 1.39, 7.34], [2.24, 12.65, 0.23], [9.05, 12.48, 3.01], [11.89, 10.74, 4.37], [10.32, 13.34, 10.27], [0.14, 5.9, 1.12], [12.79, 8.11, 12.42], [3.01, 2.11, 13.26], [6.24, 7.22, 12.53], [0.49, 9.79, 1.73], [0.58, 0.99, 4.73]], "Si": [[6.69, 4.01, 6.24], [1.31, 10.39, 10.43], [5.33, 8.95, 11.31], [10.12, 8.76, 9.89], [11.16, 4.09, 12.99], [6.01, 12.39, 9.95], [13.27, 1.46, 6.67], [1.99, 5.62, 11.29], [13.37, 2.98, 4.2], [0.32, 0.11, 8.96], [5.86, 0.78, 6.42], [9.13, 1.36, 11.03], [6.68, 9.95, 4.75], [7.13, 4.3, 3.51], [11.12, 7.14, 11.2], [3.21, 8.95, 4.1], [6.66, 4.03, 13.64], [6.94, 10.24, 10.28], [4.36, 4.05, 13.17], [12.03, 4.59, 1.35], [13.73, 9.31, 3.85], [10.17, 9.63, 5.54], [7.73, 2.1, 0.67], [11.84, 13.24, 11.93], [12.89, 10.0, 11.13], [7.41, 10.86, 6.77], [0.79, 6.2, 3.26], [2.22, 8.22, 10.41], [9.21, 6.57, 1.25]]}}, "density": {"method": "The volume that VASP's r²SCAN+rVV10 gave after the learned potential's quench.", "known_error": "It was about 4% under the measured density in 32 chalcogenide glasses and films.", "g_per_cm3": 3.26}, "thermal_conductivity": {"method": "Calculated by the harmonic theory of Allen and Feldman, in r²SCAN+rVV10 without spin, by our plane-wave PAW DFT code. That relaxed the cell's atoms again at its volume, to 0.003 eV/Å, and found its force constants by perturbation theory, at 300 eV and Γ. They were interpolated to 4×4×4 wavevectors, with the long-ranged forces of the Born charges. A mode's diffusivity sums its couplings to the others by the heat flux, and we gave that sum's delta function a Gaussian's standard deviation of 0.63 meV, which is four spacings of the lower half of the modes. The modes have Bose–Einstein statistics, and the structure is frozen at every temperature. Anharmonicity, the long free paths of sound waves, any electrons' heat and a film's interfaces are left out.", "known_error": "It usually reads low, and it failed its check on changes. For about 35 chalcogenide glasses and films at room temperature, it gave a median of about 0.75 of the measured value, and 0.6 to 1.15 for eight in ten. Most bulk selenides read about 0.7, as did Ge₂Sb₂Te₅, the best-measured film, while one laboratory's films and two Te-rich glasses mostly read high. It followed the changes among bulk Ge–Ga–Se glasses, but among like tellurides it did worse than assuming none. Other temperatures are unchecked, and many such glasses soften or crystallise below 600 K.", "at_300_k_w_per_m_k": 0.223, "along_x_y_and_z_at_300_k_w_per_m_k": [0.226, 0.227, 0.216], "by_temperature_w_per_m_k": {"100 K": 0.183, "150 K": 0.204, "200 K": 0.214, "250 K": 0.219, "300 K": 0.223, "400 K": 0.227, "500 K": 0.229, "600 K": 0.23}}, "dielectric_response": {"method": "Perturbation theory in r²SCAN+rVV10 by our DFT code, on one shifted k-point, with the ions' part from the harmonic modes at Γ. One soft mode can dominate that part in a cell.", "known_error": "These weren't checked against measurements, and defect levels in a quenched cell's gap can inflate them. In 99 chalcogenide cells the electronic constant was a median 6% above that of a method in VASP, and the static one 9%. In this cell, the program warned that the k-points may be too few for this response.", "electronic_dielectric_constant": 7.68, "static_dielectric_constant": 11.0, "mean_born_charges_e": {"Ge": 1.03, "S": -1.66, "Se": -1.49, "Si": 1.79}}, "run_times": ["r²SCAN+rVV10 relaxation, perturbation theory with a field and Allen–Feldman sums in our DFT code (100 atoms): 632 s on 16 vCPUs (AMD EPYC)."]}